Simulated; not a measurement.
{"formula": "SrBi2Nb2O9", "space_group": "Cmc2_1", "property": "the optical frequencies, with the atoms that move in each", "method": {"name": "lattice dynamics at Γ, starting from the crystal as relaxed in AM05", "program": "VASP 6.6.1", "run_in": "AM05", "as_run": ["VASP calculated the vibrations at Γ from displacements in AM05, for the relaxed crystal."], "in_general": "The harmonic frequencies at the zone centre of the primitive cell are calculated in the ground state's own method and magnetic order, for a metal or an insulator. They leave out the longitudinal shift, anharmonicity and the rest of the zone, so they can't show that a crystal is stable. Against 15 or more crystals' measurements, r²SCAN's and HSE06's highest frequency was typically 2 or 3% off, more if soft. Our DFT code gives the force constants, or VASP the forces on displaced atoms, from which our own scripts take them. The scripts impose the crystal's symmetry and the acoustic sum rule, and find the modes."}, "notes": ["VASP calculated the vibrations at Γ from displacements in AM05, for the relaxed crystal."], "values": {"lowest_optical_vibration_at_Γ_in_cm⁻¹": 43, "highest_vibration_at_Γ_without_the_longitudinal_shift_in_cm⁻¹": 865}, "structure": {"cell": {"a": 25.056, "b": 5.562, "c": 5.587}, "sites": [["Sr", "4a", 0, 0.2498, 0], ["Bi", "8b", 0.1998, 0.2168, 0.0811], ["Nb", "8b", 0.0826, 0.2503, 0.4947], ["O", "4a", 0, 0.3001, 0.46], ["O", "8b", 0.0663, 0.0192, 0.7356], ["O", "8b", 0.0847, 0.475, 0.1962], ["O", "8b", 0.1554, 0.1762, 0.4602], ["O", "8b", 0.2494, 0.4814, 0.291]], "relaxed_in": "AM05", "starting_structure": "a calculated one from the Materials Project"}, "notes_on_the_results": {"notes": ["Optical vibrations at Γ in cm⁻¹, each with the element that has the largest share of its kinetic energy: 43 (49% Bi), 44 (50% Bi), 51 (52% Bi), 53 (88% Bi), 69 (86% Bi), 77 (97% Bi), 78 (80% Bi), 79 (89% Bi), 95 (62% O), 97 (67% Bi), 100 (56% O), 103 (46% Nb), 118 (62% Bi), 125 (46% O), 128 (72% Sr), 131 (83% Sr), 136 (69% O), 140 (83% Bi), 142 (67% Sr), 147 (59% Nb), 149 (72% O), 149 (87% Bi), 156 (61% Sr), 160 (72% O), 165 (41% O), 172 (44% Sr), 175 (47% O), 199 (73% O), 204 (65% O), 205 (74% O), 220 (63% O), 224 (74% O), 224 (88% O), 226 (72% O), 233 (91% O), 240 (88% O), 242 (85% O), 246 (81% O), 259 (95% O), 260 (89% O), 263 (88% O), 268 (50% O), 272 (82% O), 297 (97% O), 298 (67% Nb), 299 (96% O), 303 (92% O), 314 (54% O), 318 (97% O), 318 (71% Nb), 320 (70% O), 343 (91% O), 350 (98% O), 353 (53% Nb), 355 (99% O), 392 (98% O), 406 (100% O), 407 (93% O), 413 (89% O), 419 (92% O), 425 (100% O), 429 (99% O), 434 (90% O), 438 (96% O), 440 (88% O), 474 (98% O), 501 (96% O), 529 (97% O), 539 (98% O), 554 (99% O), 557 (98% O), 576 (97% O), 600 (92% O), 611 (86% O), 614 (88% O), 623 (85% O), 634 (85% O), 721 (97% O), 765 (87% O), 864 (99% O), 865 (99% O). In a polar crystal these are the transverse frequencies.", "Each element's frequency in cm⁻¹, if one of its atoms moved in every primitive cell, all in step, with the other atoms held, as a root mean square over sites and directions: Sr 148, Bi 117, Nb 284 and O 421. The root mean square of all the frequencies at Γ, with the three acoustic ones as zero, is 359 cm⁻¹."]}, "run_times": {"this_calculation": ["VASP, AM05 forces in one displaced cell for Γ phonons, 44 runs (28 atoms, 48 k-points): 6.8 to 22 min each on 16 vCPUs, summing to 9.5 h."]}}